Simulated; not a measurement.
{"formula": "Ba2HfSeS3", "space_group": "Immm", "property": "band gap under pressure", "method": {"name": "r²SCAN+rVV10, from cells of slightly less and more volume with the shape and atoms relaxed, at 0 K", "program": "dft", "known_error": "In our tests of r²SCAN on nine mostly stiff crystals without moments, the gap's dE/d ln V was on average 1.0 eV from the measured one and its dE/dP 7 meV per GPa, though a soft crystal's error per GPa can be many times that."}, "notes": ["The slopes leave out spin–orbit coupling, which can change them."], "caution": "The crystal's structure or ground state is in some doubt; see the notes after the results.", "values": {"gap_slope_with_pressure_meV_per_GPa": -22.2, "gap_slope_with_log_volume_eV": 1.35, "least_direct_gap_slope_with_log_volume_eV": 2.45, "hydrostatic_bulk_modulus_GPa": 60.7}, "structure": {"cell": {"a": 4.929, "b": 5.123, "c": 15.747}, "sites": [["Ba", "4i", 0, 0, 0.3562], ["Hf", "2a", 0, 0, 0], ["Se", "2d", 0.5, 0, 0.5], ["S", "2b", 0, 0.5, 0.5], ["S", "4i", 0, 0, 0.1624]], "relaxed_in": "r²SCAN+rVV10", "starting_structure": "a calculated one from the Alexandria database"}, "ground_state": {"method": "r²SCAN+rVV10", "program": "dft", "energy_above_hull_meV_per_atom": 79, "band_gap_eV": 1.07, "band_gap_with_spin_orbit_eV": 1.04, "magnetic_order": "none"}, "notes_on_the_results": {"notes": ["With 2% less and more volume (steps of 0.02 in ln V), and the shape and atoms relaxed, the pressure changes by +1.27 and −1.16 GPa, which is a bulk modulus of 60.7 GPa. Each 1% of volume changes a by 0.32%, b by 0.36% and c by 0.32%.", "The r²SCAN+rVV10 gap changes by −28 meV when squeezed and by +26 meV when stretched, so dE/d ln V is 1.35 eV and dE/dP is −22.2 meV per GPa.", "The least direct gap changes by −52 meV when squeezed and by +46 meV when stretched, so its dE/d ln V is 2.45 eV and its dE/dP is −40.4 meV per GPa.", "The remaining notes are on the crystal's structure and ground state.", "At its size, the gap in r²SCAN+rVV10 is typically 20 to 40% too narrow, by our tests, and can be under half the real one."]}, "run_times": {"this_property": ["r²SCAN+rVV10 relaxation in a fixed cell, 6 runs (7 atoms, 240 k-points): from 6 s (1 step) to 13 s (4 steps) on 16 vCPUs (AMD EPYC), summing to 57 s.", "r²SCAN+rVV10 single point with band energies, 3 runs (7 atoms, 64 k-points, bands at 46 k-points): 11 to 12 s each on 4 vCPUs (AMD EPYC), summing to 35 s.", "Together these used 18 vCPU-minutes."]}}